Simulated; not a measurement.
{"formula": "Mg14CrSb", "space_group": "P-6m2", "property": "orbital make-up of the electronic states", "method": {"name": "r²SCAN, with Löwdin's projections of the states", "program": "our DFT code", "known_error": "In our tests on 61 crystals, our DFT code and VASP agreed within 0.05 eV on a centre and 1 point on a share nine times in ten, but another choice of orbitals often changes a share by 10 to 60% of itself, and typically moves a centre by 0.1 eV, or by 0.3 for an early metal's d and 0.7 for a metal's p."}, "notes": ["Our DFT code projects the states on free atoms' orbitals, made orthogonal by Löwdin's method, and our own script averages over energy, so counts and shares are approximate.", "A shell's centre is the mean energy of the middle 80% of its filled states, over all its element's atoms, and its marks are the means around their 10% and 90% points. Its count includes its share of the bonds, so a formally empty shell has one too.", "Energies are from the Fermi level, and states are counted down to −17 eV. A shell may have gaps between its marks, so its centre is a mean and needn't be a level. Weight in a distant band can pull a mark far out, and the centre too.", "Densities of states are of both spins, and are converged to about 5%, except beside narrow peaks and in dips. Those at the Fermi level are averaged over about 0.1 eV, so beside a steep edge they take in its tail.", "These states are calculated without spin–orbit coupling, which would split Sb 5p.", "The remaining notes are on the crystal's structure and ground state.", "r²SCAN puts the magnetic metals Cr, Fe and Co too low in energy beside many of their compounds, so one that has been made can seem unstable, most of all where that element is among its competing phases.", "r²SCAN can give a metal moments that are too large, or that the real one lacks, and can choose the wrong order."], "caution": "Some of these results are doubtful; see the notes after them.", "values": {"filled_shells": {"Cr 3d": {"electrons_per_atom": 5.2, "centre_eV": -1.94, "lower_mark_eV": -2.7, "upper_mark_eV": -1.0}, "Sb 5s": {"electrons_per_atom": 1.9, "centre_eV": -9.81, "lower_mark_eV": -10.4, "upper_mark_eV": -4.3}, "Sb 5p": {"electrons_per_atom": 4.7, "centre_eV": -3.46, "lower_mark_eV": -5.6, "upper_mark_eV": -1.1}}, "states_at_the_fermi_level_per_eV_per_atom": 0.38, "mean_states_per_eV_per_atom_in_ranges_from_the_fermi_level": {"−1.5 to 0 eV": 0.38, "−0.3 to 0 eV": 0.38, "0 to 0.3 eV": 0.36, "0 to 1.5 eV": 0.42}, "shares_at_the_fermi_level_percent": {"Cr 3d": 7, "Sb 5p": 6, "the rest": 87}, "states_at_the_fermi_level_per_eV_per_atom_of_its_element": {"Cr 3d": 0.42, "Sb 5s": 0.018, "Sb 5p": 0.37}}, "structure": {"cell": {"a": 6.317, "c": 10.204}, "sites": [["Mg", "2g", 0, 0, 0.2501], ["Mg", "3j", 0.8336, 0.1664, 0], ["Mg", "3k", 0.834, 0.166, 0.5], ["Mg", "6n", 0.4992, 0.5008, 0.245], ["Cr", "1c", "1/3", "2/3", 0], ["Sb", "1d", "1/3", "2/3", 0.5]], "relaxed_in": "r²SCAN", "starting_structure": "a calculated one from the Alexandria database"}, "ground_state": {"method": "r²SCAN", "program": "our DFT code", "energy_above_hull_meV_per_atom": 81, "magnetic_order": "antiferromagnetic"}, "notes_on_the_results": {"notes": ["Within 1.5 eV of the Fermi level the density of states, per eV and atom and averaged over about 0.1 eV, is highest (0.47) at +0.85 eV. Within 1.5 eV of the Fermi level it is lowest (0.32) at −0.75 eV.", "The rest of the states lies in shells that aren't named, such as most elements' outer s, or in no orbital, as between the atoms. At the Fermi level it is so large that the named shells are a poor description. Most metals' empty p shells aren't projected on, so their neighbours' counts and shares take in part of that weight.", "The remaining notes are on the crystal's structure and ground state.", "A non-collinear magnetic order, of which none was calculated, is likely to be lower.", "In its magnetic order, a distortion strains the crystal by up to 0.3%, which is averaged out in the structure that is given."]}, "run_times": {"this_property": ["Our DFT code, r²SCAN single point with density of states (32 atoms, 96 k-points, 462-point k-mesh for the density of states, spin-polarised): 6.2 min on 16 vCPUs (Intel Xeon)."]}}